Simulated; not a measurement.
{"formula": "C9H10Br2N2O3", "space_group": "P-1", "property": "band gap", "method": {"name": "HSE06, without phonons or spin–orbit coupling, but for the values that name the coupling", "program": "dft", "known_error": "In our tests on crystals of molecules or rare-gas atoms, HSE06's gap was 2 to 4.6 eV narrower than our G₀W₀'s and 3.8 narrower than one measured band gap, though 0.3 above one edge of absorption."}, "notes": ["HSE06's band edges were sought on its k-mesh, at points where the ground state's bands lie at or near their edges, and where its own levels pointed to a narrower gap. So a place that symmetry doesn't fix is usually taken from those bands, and is only rough.", "Coordinates of k are in the reciprocal axes of the conventional cell."], "values": {"band_gap_eV": 4.21, "gap_type": "indirect, but nearly direct", "valence_top_at": "Γ", "conduction_bottom_at": "near k = (0.35, 0.05, −0.19)", "least_direct_gap_eV": 4.22, "least_direct_gap_at": "near k = (0.23, 0.03, −0.11)", "band_gap_with_spin_orbit_eV": 4.21}, "structure": {"cell": {"a": 7.628, "b": 9.23, "c": 8.896, "alpha": 105.49, "beta": 106.85, "gamma": 95.17}, "sites": [["C", "2i", 0.0084, 0.1996, 0.3627], ["C", "2i", 0.1714, 0.8707, 0.6261], ["C", "2i", 0.1996, 0.2465, 0.945], ["C", "2i", 0.2586, 0.7615, 0.5208], ["C", "2i", 0.2717, 0.5303, 0.0291], ["C", "2i", 0.3896, 0.65, 0.1604], ["C", "2i", 0.4339, 0.4291, 0.2124], ["C", "2i", 0.4933, 0.5865, 0.2759], ["C", "2i", 0.4961, 0.3125, 0.2874], ["H", "2i", 0.0589, 0.2229, 0.9501], ["H", "2i", 0.1443, 0.9666, 0.5772], ["H", "2i", 0.1911, 0.1476, 0.2552], ["H", "2i", 0.1565, 0.6994, 0.4007], ["H", "2i", 0.192, 0.2461, 0.8206], ["H", "2i", 0.2689, 0.9222, 0.7515], ["H", "2i", 0.2516, 0.5493, 0.5733], ["H", "2i", 0.2753, 0.1595, 0.9778], ["H", "2i", 0.3713, 0.8275, 0.5016], ["H", "2i", 0.403, 0.3528, 0.6062], ["O", "2i", 0.0675, 0.1023, 0.2583], ["O", "2i", 0.0906, 0.3302, 0.4412], ["O", "2i", 0.3974, 0.1836, 0.2491], ["N", "2i", 0.2976, 0.3958, 0.0599], ["N", "2i", 0.3343, 0.6508, 0.5982], ["Br", "2i", 0.1012, 0.543, 0.8387], ["Br", "2i", 0.3952, 0.8573, 0.1806]], "relaxed_in": "r²SCAN+rVV10", "starting_structure": "a measured one from the Crystallography Open Database"}, "ground_state": {"method": "r²SCAN+rVV10", "program": "dft", "energy_above_hull_meV_per_atom": 271, "band_gap_eV": 3.44, "magnetic_order": "none"}, "notes_on_the_results": {"notes": ["At their nearest, the two edges' k-points lie 0.30 Å⁻¹ apart.", "Spin–orbit coupling doesn't change the gap in r²SCAN on this structure, and so is taken not to change HSE06's.", "The remaining notes are on the crystal's structure and ground state.", "Its volume ends 6% smaller than in the measured structure from which it began. The calculation leaves out thermal and zero-point expansion."]}, "run_times": {"this_property": ["HSE06 single point with band energies (52 atoms, 12 k-points, bands at 8 k-points): 23 s on 16 vCPUs (AMD EPYC).", "r²SCAN single point, 2 runs (52 atoms): 8 s (18 k-points) and 13 s (80 k-points) on 16 vCPUs (AMD EPYC).", "r²SCAN single point with band energies, 3 runs (52 atoms, 18 k-points): from 9 s (bands at 15 k-points) to 44 s (bands at 107 k-points) on 16 vCPUs, summing to 67 s.", "r²SCAN+SOC single point with band energies (52 atoms, 18 k-points, with a search for the band edges over many further k-points): 32 s on 16 vCPUs (AMD EPYC).", "Together these used 38 vCPU-minutes.", "Of these, the runs added for a study of the band edges with spin–orbit coupling (methods run: r²SCAN, r²SCAN+SOC) used 32 vCPU-minutes.", "A calculation may also rest on runs that weren't added for it."]}}